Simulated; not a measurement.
{"property": "core-level binding energies and their shifts (XPS)", "surface": "hydroxylated β-Ga₂O₃(010), with 5.8 terminal OH and 5.8 bridging OH per nm²", "species": "What this step leaves on the surface.", "step": "Oxidant's insertion, on hydroxylated β-Ga₂O₃(010), with 5.8 terminal OH and 5.8 bridging OH per nm²: first GaEt₃ binds at O–H and loses Et as C₂H₆; and in this step N₂O puts one oxygen into the grafted atom's bond to Et", "equation": "O–GaEt₂* + N₂O → O–GaEt(OEt)* + N₂", "notation": "A star marks what is bound to the surface. The atoms before a grafted atom count the surface's hydrogens that its ligands have taken, and it may be bonded to more. Et is ethyl.", "molecules": ["GaEt₃, triethylgallium (TEGa)", "N₂O, nitrous oxide"], "structure_from": "r²SCAN+rVV10 in our DFT code relaxed it, after a search with a learned potential. In that functional the step's energy is -3.73 eV, where a negative one is downhill. That doesn't show that the step occurs, and the product may have lower forms.", "series": ["Core levels after a step on several surfaces: first GaEt₃ binds at X–H and loses Et as C₂H₆; and in this step N₂O puts one oxygen into the grafted atom's bond to Et, changing the surface", "Core levels after a step on hydroxylated β-Ga₂O₃(010), with 5.8 terminal OH and 5.8 bridging OH per nm²: first GaL₃ binds at O–H and loses L as HL; and in this step N₂O puts one oxygen into the grafted atom's bond to L, changing the ligand L", "Core levels after a step on hydroxylated β-Ga₂O₃(010), with 5.8 terminal OH and 5.8 bridging OH per nm²: first GaEt₃ binds at O–H and loses Et as C₂H₆; and in this step a molecule puts one oxygen into the grafted atom's bond to Et, changing the molecule"], "slab": "The slab was cut from the bulk crystal, with 6 planes, of which the lowest 2 are held. Water was split on it, at places that were sought with the learned potential PET-MAD and ranked in r²SCAN+rVV10. Its back has the same ending, which is held too. Here its cell has 89 O, 49 Ga, 41 H and 4 C in all, on 1.37 nm², which makes 0.73 of the added species per nm². The clean face is metastable, as a rearranged form of a slab of 168 atoms lies about 0.9 eV lower in r²SCAN+rVV10.", "definition": "A binding energy is the energy that takes one electron out of that atom's core shell, with the other electrons relaxed and the nuclei held, as in the main line of an X-ray photoelectron spectrum (XPS). It counts from the clean face's vacuum level, with the substrate's own lines held where they are on the clean face, as spectra are aligned in practice. A measured spectrum counts from the sample's Fermi level, and so lies several eV lower, so it's the distances between the lines here, the substrate's included, that compare with one. A shift is this line less the other, so that a positive one is a higher binding energy. Its initial-state part is the change in the depth of the shell's Kohn–Sham level without a hole, and its final-state part is the rest, which is negative where the hole is better screened. Satellites, multiplets and vibrations are left out.", "method": "Plane-wave PAW DFT in VASP 6.6.1, in r²SCAN, HSE06 and PBEsol, all on that one structure, with a cutoff of 450 eV, real-space projectors, Gaussian smearing of 0.05 eV, the Γ point, and the Coulomb kernel cut off across the vacuum. The PAW files are O, Ga_d, H and C. Each energy is the difference of two self-consistent total energies, with and without the hole (ΔSCF). The hole is spherical and has no spin, and the rest of the core is frozen. The runs have no spin. The electron leaves the slab. Our own classical correction turns the thin slab, with a hole in every cell, into a thick solid with one hole. It treats the hole as a charge in a layered dielectric (after Komsa and Pasquarello, Phys. Rev. Lett. 110, 095505, 2013), whose permittivity is the slab's own answer to a field in r²SCAN. With a hole the bands' fillings are held, with few or no empty bands, so VASP's warnings of too few bands and of their order are expected. The energy is minimised until a step gains under 3 meV, or for at most 16 steps (twice, if those still gain over 30), in PBEsol from the ground state's orbitals, and then in each other functional from the last one's. That aims at the state which grows out of the ground state, though where the hole pulls an empty level down, electrons can drift into it. Charges are Bader's, from critic2, and count the hole's own. They're only a rough guide to a shift, since a hole makes its atom's basin swell, and the border between two atoms of one element moves easily. So a species' gain of Bader electrons overstates what the hole draws from the slab, most of all where its atom is bonded to the surface. A bond here is a distance within about 0.4 Å of the sum of two covalent radii.", "scale": "The calculation gives only differences, so each functional is made to match one measured line of each element, which no shift depends on: Ga 2p3/2 at 1116.4 eV from the Fermi level in gallium (as given by the X-Ray Data Booklet), with HSE06 made to match r²SCAN on GaMe3 gas instead; O 1s at 539.9 eV in H2O gas (as given by Ozaki et al., 2016); C 1s at 290.84 eV in CH4 gas (as given by Wang and Chong, 2025). ", "known_errors": "Our lab check was on OH, water and small molecules on oxides, half of them on TiO₂. r²SCAN missed 14 measured shifts between two lines of one element in one sample by 0.30 eV on average, or 11% of their mean size (HSE06 by 0.31 eV and PBEsol by 0.29 eV), and by 1.1 at most, and had the right sign in 14 of the 14 of 0.2 eV or more. It missed 4 distances between lines of unlike elements by 0.34 eV on average, or 0.16% (HSE06 by 0.26 eV and PBEsol by 0.53 eV), and by 0.5 at most. That met our own marks. It had no case like this one, with such a species on this sort of substrate, so these values' errors may be larger. The scale of Ga is set in a metallic crystal, and carries over to other materials less well. On such scales r²SCAN's binding energies of gases were off from measurements by -0.1 to +0.1 eV for Sn, -1.2 to -0.3 eV for Ti, -1.1 to -0.3 eV for Cr, +0.3 to +0.4 eV for Fe and +0.2 to +0.9 eV for Co (at most 0.3%), and no other element was tested. A distance between such a line and another element's has that error too, and shifts between like compounds should be surer. On the molecules by which we chose the PAW files, r²SCAN's shifts differed on average from those of all-electron PySCF, whose whole core relaxes, by 0.04 eV for Ga (2%; 4 molecules; 0.29 eV in the final-state part alone), 0.03 eV for O (2%; 8 molecules; 0.05 eV in the final-state part alone) and 0.05 eV for C (1%; 10 molecules; 0.03 eV in the final-state part alone). In tests on a few insulators and semiconductors, a line moved by 0.03 eV on average and 0.16 at most with the holes twice as far apart, at the same coverage (21 holes, in PBEsol); by 0.03 eV on average and 0.10 at most with a thicker slab (9 holes, in PBEsol); by 0.01 eV on average and 0.08 at most with a finer k-mesh (15 holes, in PBEsol); by 0.03 eV on average and 0.13 at most with a cutoff of 600 eV and exact projectors (9 holes, in r²SCAN). Between our thin slabs of one compound, the distance of the substrate's own lines from each other varies by up to about 0.4 eV (0.7 in SrTiO₃). No shift of a surface species from a free molecule was checked against measurements, and such a one also has the error of the face's vacuum level. The lines are for this coverage, and include the field of the species in the other cells. In three PBEsol tests outside metals, a quarter of the coverage moved a line by 0.14 to 0.37 eV, or 14 to 27% of the species' change to the vacuum level. A line also depends on its structure: bonds 0.02 Å shorter moved one molecule's Hf 4f by 0.22 eV.", "substrate": {"about": "Its own lines are of a hole on one atom near the clean slab's middle, which is only 6 Å under its outermost atoms, moved by their initial-state shifts to the mean of that element's atoms there.", "binding_energy_eV": {"Ga 2p3/2": {"r²SCAN": 1122.49, "HSE06": 1122.66, "PBEsol": 1122.23}, "O 1s": {"r²SCAN": 535.74, "HSE06": 535.76, "PBEsol": 535.77}}, "standard_deviation_of_those_atoms'_levels_in_r²SCAN_eV": {"Ga": 0.1, "O": 0.19}, "electronic_permittivity_in_the_slab's_middle_in_r²SCAN": 3.7, "change_of_the_vacuum_level_from_the_clean_face's_in_r²SCAN_eV": -0.46}, "lines": [{"line": "Ga 2p3/2", "atom": "Ga1", "which_is": "Ga in C4H10GaO, bonded to O and C, and to 2 O of the surface", "atoms_like_it_with_itself": 1, "bond_lengths_ang": {"O": [1.9], "C": [1.95], "surface O": [1.85, 1.96]}, "height_over_the_clean_face's_outermost_heavy_atom_ang": -0.1, "binding_energy_eV": {"r²SCAN": 1122.92, "HSE06": 1123.03, "PBEsol": 1122.69}, "shifts": [{"from": "the substrate's own line", "eV": {"r²SCAN": 0.43, "HSE06": 0.37, "PBEsol": 0.46}, "initial-state_part_in_r²SCAN_eV": 0.53, "final-state_part_in_r²SCAN_eV": -0.1}, {"from": "free GaEt3's Ga bonded to 3 C", "eV": {"r²SCAN": 0.16, "HSE06": 0.27, "PBEsol": 0.03}, "initial-state_part_in_r²SCAN_eV": 0.79, "final-state_part_in_r²SCAN_eV": -0.63}], "in_r²SCAN": {"bader_charge_without_and_with_the_hole_e": [1.67, 2.01], "species'_gain_of_bader_electrons_with_the_hole": 0.31, "correction_for_the_hole's_images_already_included_eV": 2.56}}, {"line": "O 1s", "atom": "O2", "which_is": "O in C4H10GaO, bonded to C and Ga, and to Ga of the surface", "atoms_like_it_with_itself": 1, "bond_lengths_ang": {"C": [1.45], "Ga": [1.9], "surface Ga": [2.14]}, "hydrogen_bonds": ["accepted from O, 1.85 Å from the H"], "height_over_the_clean_face's_outermost_heavy_atom_ang": -0.3, "binding_energy_eV": {"r²SCAN": 536.87, "HSE06": 536.88, "PBEsol": 536.93}, "shifts": [{"from": "the substrate's own line", "eV": {"r²SCAN": 1.13, "HSE06": 1.12, "PBEsol": 1.16}, "initial-state_part_in_r²SCAN_eV": 0.74, "final-state_part_in_r²SCAN_eV": 0.39}, {"from": "free N2O's O bonded to N", "eV": {"r²SCAN": -4.93, "HSE06": -4.81, "PBEsol": -4.89}, "initial-state_part_in_r²SCAN_eV": -2.15, "final-state_part_in_r²SCAN_eV": -2.78}], "in_r²SCAN": {"bader_charge_without_and_with_the_hole_e": [-1.22, -0.74], "species'_gain_of_bader_electrons_with_the_hole": 0.24, "correction_for_the_hole's_images_already_included_eV": 2.56}}, {"line": "C 1s", "atom": "C3", "which_is": "C in C4H10GaO, bonded to 2 H, O and C", "atoms_like_it_with_itself": 1, "bond_lengths_ang": {"H": [1.09, 1.09], "O": [1.45], "C": [1.51]}, "height_over_the_clean_face's_outermost_heavy_atom_ang": 0.9, "binding_energy_eV": {"r²SCAN": 291.33, "HSE06": 291.4, "PBEsol": 291.24}, "shifts": [{"from": "free GaEt3's C bonded to 2 H, C and Ga", "eV": {"r²SCAN": 1.85, "HSE06": 1.88, "PBEsol": 1.63}, "initial-state_part_in_r²SCAN_eV": 2.31, "final-state_part_in_r²SCAN_eV": -0.46}], "in_r²SCAN": {"bader_charge_without_and_with_the_hole_e": [0.52, -0.6], "species'_gain_of_bader_electrons_with_the_hole": 0.16, "correction_for_the_hole's_images_already_included_eV": 2.68}}, {"line": "C 1s", "atom": "C4", "which_is": "C in C4H10GaO, bonded to 2 H, C and Ga", "atoms_like_it_with_itself": 1, "bond_lengths_ang": {"H": [1.09, 1.09], "C": [1.53], "Ga": [1.95]}, "height_over_the_clean_face's_outermost_heavy_atom_ang": 1.5, "binding_energy_eV": {"r²SCAN": 289.66, "HSE06": 289.72, "PBEsol": 289.7}, "shifts": [{"from": "free GaEt3's C bonded to 2 H, C and Ga", "eV": {"r²SCAN": 0.18, "HSE06": 0.21, "PBEsol": 0.1}, "initial-state_part_in_r²SCAN_eV": 1.08, "final-state_part_in_r²SCAN_eV": -0.9}], "in_r²SCAN": {"bader_charge_without_and_with_the_hole_e": [-0.33, -1.15], "species'_gain_of_bader_electrons_with_the_hole": 0.18, "correction_for_the_hole's_images_already_included_eV": 2.74}}, {"line": "C 1s", "atom": "C5", "which_is": "C in C4H10GaO, bonded to 3 H and C", "atoms_like_it_with_itself": 2, "bond_lengths_ang": {"H": [1.09, 1.09, 1.1], "C": [1.51]}, "height_over_the_clean_face's_outermost_heavy_atom_ang": 1.7, "binding_energy_eV": {"r²SCAN": 290.08, "HSE06": 290.12, "PBEsol": 290.01}, "shifts": [{"from": "free GaEt3's C bonded to 3 H and C", "eV": {"r²SCAN": -0.24, "HSE06": -0.21, "PBEsol": -0.33}, "initial-state_part_in_r²SCAN_eV": 0.72, "final-state_part_in_r²SCAN_eV": -0.96}], "in_r²SCAN": {"bader_charge_without_and_with_the_hole_e": [0.02, -1.13], "species'_gain_of_bader_electrons_with_the_hole": 0.14, "range_of_the_like_atoms'_initial-state_shifts_from_this_one_eV": [0.0, 0.22], "correction_for_the_hole's_images_already_included_eV": 2.79}}, {"line": "O 1s", "atom": "O6", "which_is": "surface O bonded to H and Ga, and to Ga of the species", "atoms_like_it_with_itself": 1, "bond_lengths_ang": {"H": [0.97], "Ga": [1.97], "species Ga": [1.96]}, "height_over_the_clean_face's_outermost_heavy_atom_ang": -0.3, "binding_energy_eV": {"r²SCAN": 537.84, "HSE06": 537.85, "PBEsol": 537.72}, "shifts": [{"from": "the substrate's own line", "eV": {"r²SCAN": 2.1, "HSE06": 2.1, "PBEsol": 1.95}, "initial-state_part_in_r²SCAN_eV": 1.24, "final-state_part_in_r²SCAN_eV": 0.86}], "in_r²SCAN": {"bader_charge_without_and_with_the_hole_e": [-1.3, -0.85], "correction_for_the_hole's_images_already_included_eV": 2.51}}, {"line": "Ga 2p3/2", "atom": "Ga7", "which_is": "surface Ga bonded to 5 O, and to O of the species", "atoms_like_it_with_itself": 1, "bond_lengths_ang": {"O": [1.89, 1.91, 1.98, 1.98, 2.08], "species O": [2.14]}, "height_over_the_clean_face's_outermost_heavy_atom_ang": -1.8, "binding_energy_eV": {"r²SCAN": 1122.34, "HSE06": 1122.51, "PBEsol": 1122.09}, "shifts": [{"from": "the substrate's own line", "eV": {"r²SCAN": -0.15, "HSE06": -0.15, "PBEsol": -0.14}, "initial-state_part_in_r²SCAN_eV": -0.33, "final-state_part_in_r²SCAN_eV": 0.18}], "in_r²SCAN": {"bader_charge_without_and_with_the_hole_e": [1.99, 2.4], "correction_for_the_hole's_images_already_included_eV": 2.39}}, {"line": "O 1s", "atom": "O8", "which_is": "surface O bonded to 2 Ga, and to Ga of the species", "atoms_like_it_with_itself": 1, "bond_lengths_ang": {"Ga": [1.86, 1.92], "species Ga": [1.85]}, "height_over_the_clean_face's_outermost_heavy_atom_ang": -1.8, "binding_energy_eV": {"r²SCAN": 536.2, "HSE06": 536.21, "PBEsol": 536.23}, "shifts": [{"from": "the substrate's own line", "eV": {"r²SCAN": 0.46, "HSE06": 0.46, "PBEsol": 0.46}, "initial-state_part_in_r²SCAN_eV": 0.37, "final-state_part_in_r²SCAN_eV": 0.09}], "in_r²SCAN": {"bader_charge_without_and_with_the_hole_e": [-1.29, -0.78], "correction_for_the_hole's_images_already_included_eV": 2.4}}], "agreement_of_the_functionals": {"shifts_whose_sign_they_agree_on": 8, "shifts_whose_sign_they_disagree_on": 0, "other_shifts_within_0.1_eV_of_zero_in_one_or_more": 2, "their_mean_span": "0.11 eV, or 10% of the shifts' mean size"}, "clean_face's_top_atoms'_binding_energies_in_r²SCAN_eV": ["O bonded to H and Ga, 0.2 Å deep: 536.30", "O bonded to H and Ga, 0.6 Å deep: 536.90", "Ga bonded to 4 O, 1.6 Å deep: 1122.52", "O bonded to H and 2 Ga, 1.7 Å deep: 536.92", "Ga bonded to 5 O, 1.9 Å deep: 1122.60", "Ga bonded to 6 O, 3.2 Å deep: 1122.49", "O bonded to 3 Ga, 1.9 Å deep: 535.66", "O bonded to 4 Ga, 3.3 Å deep: 535.92", "Ga bonded to 4 O, 3.4 Å deep: 1122.70"], "structure": {"about": "In Å, with z along the outward normal. The atoms with lines are numbered, and the rest of the species and the slab's nearest atoms follow.", "cell_ang": [[11.595, 0.0, 0.0], [-2.913, 11.854, 0.0], [0.0, 0.0, 25.0]], "atoms": ["Ga1 0.00 0.00 0.00", "O2 -1.35 1.32 -0.20", "C3 -1.81 1.91 1.04", "C4 -0.19 -1.11 1.60", "C5 -0.68 2.53 1.82", "O6 1.64 1.06 -0.20", "Ga7 -2.93 1.18 -1.64", "O8 0.10 -0.78 -1.68", "H 0.05 1.78 2.15", "H -0.17 3.30 1.24", "H -1.07 3.00 2.72", "H -2.34 1.15 1.62", "H -2.54 2.68 0.77", "C -1.15 -2.29 1.38", "H -2.15 -1.94 1.14", "H -0.84 -2.95 0.57", "H -1.22 -2.92 2.27", "H 0.81 -1.46 1.89", "H -0.55 -0.49 2.41", "H 1.69 1.85 0.34", "H -0.40 2.69 -0.99", "Ga 0.02 0.28 -3.21", "O -4.28 0.89 -0.35", "O -2.75 3.07 -1.77", "Ga 0.41 -2.66 -1.84", "Ga 2.74 1.18 -1.83", "O -4.12 1.15 -3.21", "O -2.67 -0.79 -1.63", "O -1.53 1.26 -3.16", "H 1.51 -3.00 0.37", "H 0.84 5.19 0.40", "H -4.87 1.65 -0.27", "H -3.20 -1.27 -0.96", "H -4.46 -2.72 0.48", "O 1.67 4.75 0.17", "H 2.63 -1.19 -0.95", "H -2.15 5.23 0.46", "O -4.12 -2.65 -0.41", "O -1.27 5.46 0.13", "O 3.09 -0.69 -1.67", "O 1.74 -2.60 -0.47", "O 0.02 3.13 -1.76", "O -4.03 4.90 0.12"]}, "run_times": ["the ground state of a slab in VASP, in PBEsol and then r²SCAN and then HSE06, with its answer to a field (183 atoms): 5,455 s on 16 vCPUs (Intel Xeon).", "a core hole of a slab in VASP, in PBEsol and then r²SCAN and then HSE06, 8 runs (183 atoms): 1,732 to 4,544 s each on 16 vCPUs (AMD EPYC, Intel Xeon)."]}